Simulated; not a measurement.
{"material": "amorphous Ge₂₀Te₆₅S₁₅", "family": "selector and phase-change alloys", "design": {"base": "Te", "second": "Ge", "second_percent": 20, "third": "S", "third_percent": 15, "fourth": null, "fourth_percent": 0}, "nominal_atomic_percent": {"Ge": 20.0, "S": 15.0, "Te": 65.0}, "method": "One cell of this glass, which learned potentials quenched from the melt and DFT then relaxed. One cell's values scatter about the glass's. The melts were cooled under a load, which was chosen to bring six trial glasses near their measured densities. So fast a quench leaves more disorder than a real glass has, and the composition may really crystallise or unmix. VASP then calculated the cells in r²SCAN+rVV10 at one k-point, without spin. A cell counts as relaxed if no force is over 0.15 eV/Å. A learned potential proposes how the ions follow a strain or a field, and directions in which it slides are pinned. That can leave one cell's modulus a fifth too high. The moduli are Voigt's averages, an upper bound. Neighbours are counted within 0.4 Å of the sum of their covalent radii but not across four-membered rings, and their means are over the atoms. The mean bond length averages each kind of bond's median. The formation energy is from the elements' crystals and molecules, whose runs had their own cutoff and k-meshes, with no correction. The electrons' responses are plain r²SCAN's. The spectrum is of independent electrons on a finer mesh, with the empty bands raised by HSE06's shift. Tauc's line is fitted where α is 100,000 to 400,000 per cm. The index is at 1550 nm, from that spectrum alone. The index leaves out the defects' absorption, below the Tauc gap or under 0.25 eV in r²SCAN. A nearly gapless cell's index can be a fifth from the others'.", "check_against_measurements": {"summary": "Against measurements on chalcogenide films and glasses, this method's mean error, and its root-mean-square error in a change, were: density 3% low and 4% (32 cases, and 1 with no value); Young's modulus 14% low and 20% (32 cases); index 7% high and 11% (18 cases); dielectric constant κ 4% high and 24% (8 cases, and 2 with no value); Tauc gap 22% low and 29% (27 cases). Over amorphous materials of all sorts, they were 1% high and 2% for 50 bond lengths, and 1% high and 13% for 53 coordination numbers. Between like materials the Tauc gap did no better than predicting no change. There were too few cases to judge dielectric constant κ. No formation energy or thermal conductivity was compared.", "properties": {"density": {"bar": "met", "least_change_taken_as_resolved": "10%"}, "Young's modulus": {"bar": "missed, with an error in a change of 20%, against a bar of 13% and 44% for predicting no change", "least_change_taken_as_resolved": "22%"}, "refractive index": {"bar": "missed, with an error in a change of 11%, against a bar of 3.5% and 22% for predicting no change", "least_change_taken_as_resolved": "13%"}, "mean bond length": {"bar": "missed, with an error in a change of 2.7% among films, against a bar of 2% and 22% for predicting no change", "least_change_taken_as_resolved": "4%"}, "mean coordination number": {"bar": "missed, with an error in a change of 13% (15% among films), against a bar of 10% and 69% for predicting no change", "least_change_taken_as_resolved": "17%"}}, "failed": {"Tauc gap, between like materials": "an error in a change of 29%, against a bar of 9% and 24% for predicting no change"}}, "atoms_in_the_cell": {"Ge": 20, "S": 15, "Te": 65}, "density_g_per_cm3": 4.965, "youngs_modulus_gpa": 18.345, "mean_coordination": 2.48, "mean_bond_length_angstrom": 2.602, "formation_energy_ev_per_atom": 0.001, "refractive_index": 3.596, "tauc_gap_ev": 0.951, "bulk_modulus_gpa": 14.005, "shear_modulus_gpa": 7.157, "hse06_gap_between_levels_at_gamma_ev": 1.138, "failures": ["It gave no response to a field. The electrons didn't reach self-consistency."], "structure_from_the_learned_potential": {"cubic_cell_side_angstrom": 14.872, "positions_angstrom": {"Ge": [[8.998, 6.461, 3.259], [11.773, 3.643, 3.54], [13.284, 10.625, 6.894], [10.541, 5.057, 6.553], [3.927, 4.14, 6.444], [12.146, 2.793, 9.431], [10.964, 0.668, 1.647], [11.653, 7.043, 12.123], [0.557, 12.068, 4.412], [14.516, 4.824, 10.789], [11.78, 13.961, 8.375], [14.388, 13.996, 3.288], [8.566, 7.994, 10.711], [11.367, 8.477, 4.822], [0.046, 8.594, 11.912], [4.953, 13.956, 7.709], [12.185, 1.289, 5.977], [6.313, 9.261, 13.03], [9.695, 9.561, 13.574], [2.818, 7.307, 5.048]], "S": [[7.024, 7.316, 12.177], [9.501, 9.926, 11.379], [11.807, 10.648, 5.179], [4.974, 11.7, 7.755], [10.433, 7.471, 13.963], [7.753, 9.948, 14.602], [12.761, 8.8, 11.269], [10.176, 6.404, 10.543], [9.338, 8.591, 3.85], [14.827, 12.193, 6.568], [13.088, 4.804, 9.077], [12.445, 4.605, 5.433], [0.929, 3.062, 10.648], [4.694, 6.136, 5.601], [11.188, 14.047, 6.259]], "Te": [[5.738, 3.405, 8.111], [5.42, 2.72, 0.87], [6.353, 0.088, 3.727], [8.195, 12.699, 9.34], [3.892, 8.968, 10.598], [8.209, 12.859, 3.084], [0.997, 5.481, 4.689], [10.04, 14.758, 10.192], [2.142, 8.97, 6.979], [3.408, 8.767, 2.953], [0.183, 8.273, 14.518], [3.786, 11.341, 0.324], [1.631, 2.894, 13.227], [11.966, 13.367, 2.696], [3.256, 14.058, 2.016], [6.154, 8.845, 2.968], [13.211, 5.179, 13.026], [1.277, 10.759, 11.142], [6.211, 14.526, 9.952], [5.689, 10.947, 11.148], [0.055, 1.008, 4.967], [8.286, 4.979, 5.264], [7.729, 8.35, 8.281], [7.763, 2.352, 11.644], [4.949, 7.936, 8.233], [12.214, 11.509, 9.106], [0.359, 14.754, 11.831], [13.695, 0.935, 8.349], [14.224, 12.204, 12.667], [11.094, 5.595, 1.893], [9.036, 14.845, 0.007], [8.434, 11.681, 5.545], [11.781, 1.881, 11.76], [2.303, 5.693, 13.456], [0.652, 14.291, 0.968], [11.094, 7.541, 7.301], [4.917, 4.997, 10.2], [2.347, 2.706, 1.25], [3.026, 12.798, 4.551], [12.304, 2.274, 0.108], [8.746, 4.388, 13.185], [13.884, 2.599, 2.442], [4.114, 8.668, 14.227], [0.306, 9.688, 3.305], [7.065, 6.547, 1.536], [5.885, 10.721, 5.69], [9.946, 2.995, 8.066], [10.717, 13.207, 13.398], [5.998, 12.885, 14.384], [1.242, 6.823, 10.395], [2.53, 14.787, 7.957], [4.225, 0.028, 13.78], [11.319, 10.999, 0.055], [14.315, 8.22, 7.185], [0.181, 11.028, 0.462], [5.069, 2.874, 12.006], [2.296, 5.448, 1.382], [12.954, 7.675, 2.861], [2.898, 14.317, 10.862], [3.851, 2.4, 4.513], [9.85, 1.893, 3.702], [6.858, 0.305, 6.38], [5.425, 4.313, 3.128], [8.331, 3.398, 0.817], [1.464, 4.459, 7.225]]}}, "structure_relaxed_by_dft": {"cubic_cell_side_angstrom": 15.067, "positions_angstrom": {"Ge": [[8.591, 6.939, 3.446], [11.844, 4.119, 3.395], [13.579, 10.868, 6.875], [10.668, 5.289, 6.571], [3.959, 4.383, 6.234], [12.286, 3.032, 9.584], [11.215, 0.622, 1.747], [11.946, 7.126, 12.045], [0.491, 12.275, 4.272], [14.979, 4.873, 10.746], [11.923, 14.23, 8.412], [14.428, 14.268, 3.33], [8.934, 8.114, 10.733], [11.372, 8.755, 4.93], [0.135, 8.502, 11.923], [5.092, 14.202, 7.923], [12.363, 1.477, 6.125], [6.624, 9.034, 13.262], [10.09, 9.606, 13.658], [2.824, 7.644, 5.15]], "S": [[7.45, 7.262, 12.142], [9.879, 10.039, 11.466], [12.022, 10.894, 5.234], [5.053, 11.952, 8.063], [10.766, 7.482, 13.913], [8.135, 9.924, 14.674], [13.073, 8.883, 11.243], [10.492, 6.484, 10.457], [9.259, 8.967, 4.225], [0.043, 12.434, 6.478], [13.45, 4.898, 9.09], [12.537, 4.857, 5.389], [1.085, 3.055, 10.76], [4.703, 6.447, 5.587], [11.277, 14.425, 6.323]], "Te": [[5.756, 3.534, 7.893], [5.202, 1.727, 0.611], [6.584, 14.879, 3.728], [8.353, 13.03, 10.251], [4.037, 9.028, 10.891], [8.367, 12.629, 3.535], [0.962, 5.837, 4.781], [10.338, 14.97, 10.366], [2.226, 9.216, 7.187], [3.277, 9.16, 3.031], [15.028, 7.481, 14.284], [2.772, 11.25, 0.103], [1.334, 2.693, 13.408], [12.04, 13.459, 2.801], [3.361, 13.604, 1.535], [6.024, 9.34, 2.928], [13.537, 5.192, 13.056], [1.372, 10.75, 11.376], [6.367, 14.951, 10.117], [5.834, 10.943, 11.665], [14.9, 1.0, 5.026], [8.38, 5.2, 5.407], [7.838, 8.933, 8.485], [7.691, 2.79, 12.079], [5.299, 7.949, 8.535], [12.511, 11.792, 9.086], [0.701, 14.611, 12.385], [13.8, 1.011, 8.719], [14.338, 12.13, 12.67], [10.723, 6.081, 2.032], [9.378, 15.054, 15.048], [8.619, 12.053, 6.157], [11.748, 2.91, 12.073], [3.317, 4.712, 13.778], [0.467, 14.603, 0.962], [11.314, 7.729, 7.359], [4.987, 5.062, 10.046], [1.753, 2.012, 1.215], [3.006, 13.075, 4.28], [12.748, 2.166, 0.308], [8.049, 4.426, 14.235], [14.102, 3.593, 2.207], [4.645, 7.849, 14.438], [0.16, 9.849, 3.281], [6.674, 7.097, 1.377], [6.038, 11.017, 6.068], [10.09, 3.331, 8.192], [11.176, 13.35, 13.7], [5.984, 12.481, 0.769], [1.358, 6.935, 10.269], [2.66, 0.004, 8.317], [5.69, 14.561, 14.007], [11.483, 11.103, 0.198], [14.612, 8.503, 7.299], [0.034, 11.172, 0.408], [4.921, 2.764, 11.664], [2.409, 5.591, 1.206], [12.743, 7.993, 2.792], [2.992, 14.168, 11.015], [3.805, 2.646, 4.282], [10.337, 2.016, 3.818], [6.82, 0.371, 6.363], [4.69, 4.495, 2.456], [7.773, 2.608, 1.269], [1.545, 4.61, 7.175]]}}, "run_times": ["melt and quench on a learned NEP in LAMMPS, and an anneal on PET-MAD-S 1.6, 6 runs (100 atoms): 963 to 1,015 s each on 4 vCPUs (AMD EPYC).", "r²SCAN+rVV10 relaxation in VASP, 6 runs (100 atoms): 1,157 to 4,072 s each on 16 vCPUs (AMD EPYC, Intel Xeon).", "r²SCAN response to a field in VASP, with no result, 3 runs: 129 to 3,752 s each on 16 vCPUs (AMD EPYC, Intel Xeon).", "r²SCAN+rVV10 elastic constants in VASP, 6 runs (100 atoms): 997 to 2,035 s each on 16 vCPUs (AMD EPYC, Intel Xeon).", "HSE06 levels in VASP, 4 runs (100 atoms): 217 to 292 s each on 16 vCPUs (AMD EPYC).", "r²SCAN optical spectrum in VASP, 4 runs (100 atoms): 464 to 904 s each on 16 vCPUs (AMD EPYC, Intel Xeon).", "r²SCAN response to a field in VASP (100 atoms): 1,369 s on 16 vCPUs (Intel Xeon).", "r²SCAN+rVV10 force constants in VASP (100 atoms): 1,080 s on 16 vCPUs (AMD EPYC)."]}